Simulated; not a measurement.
{"formula": "Ni2Al3", "space_group": "P-3m1", "property": "surface energy and work function", "of": {"face": "(1 0 -1 0)", "termination": "half a plane of Al, with NiAl at 1.16 Å beneath it as cut"}, "method": {"name": "r²SCAN on a slab", "program": "dft", "known_error": "In our r²SCAN tests, work functions were 0.2 eV too low on average and up to 0.7 (37 faces of 16 crystals), and five elements' mean surface energies within 21% of measurement; compounds' are untested."}, "notes": ["The slab has no spin, so any moment that Ni would take up at the face is left out.", "The surface stress is rough: in our test on one face of a metal, it went from 0.8 to 1.9 N/m with the mesh and the thickness.", "The cut leaves half of one plane on each side, and a face that ends in a whole plane can have very different values.", "The cut breaks 25.7 Ni–Al (2.42 to 2.52 Å), 20.5 Al–Al (2.73 to 2.88 Å) and 5.1 Ni–Ni (2.72 Å) bonds per nm², for the two new faces together.", "The slab is bare and stoichiometric. A learned potential (PET-OMat) chose its cut and starting positions, from which r²SCAN relaxed it. A reconstruction may have been missed, and no other thickness was tried."], "values": {"surface_energy_J_per_m2": 1.99, "work_function_eV": 4.2, "tensile_surface_stress_averaged_over_directions_N_per_m": 1.1, "outer_atoms_move_out_from_slab_middle_A": {"Al": -0.09}}, "structure": {"cell": {"a": 4.007, "c": 4.861}, "sites": [["Ni", "2d", "1/3", "2/3", 0.1463], ["Al", "1a", 0, 0, 0], ["Al", "2d", "1/3", "2/3", 0.6483]], "relaxed_in": "r²SCAN", "starting_structure": "a calculated one from the Materials Project", "slab": {"atoms": 50, "thickness_A": 17.3, "surface_cell": {"a": 4.01, "b": 9.72, "gamma": 90.0}}}, "ground_state": {"method": "r²SCAN", "program": "dft", "energy_above_hull_meV_per_atom": 0, "magnetic_order": "none"}, "notes_on_the_results": {"notes": ["Another cut of this face gives 1.98 J/m², as the mean of its two sides."]}, "run_times": {"this_property": ["The learned potential PET-OMat, first guess at the structure, which DFT may not use (5 atoms): 8 s on 4 vCPUs (AMD EPYC).", "The learned potential PET-OMat, screening and relaxations of candidate slabs, 3 runs (at most 112 atoms): from 22 s (1 face) to 3.9 min (13 faces) on 16 vCPUs, summing to 5.0 min.", "r²SCAN relaxation in a fixed cell, 4 runs (cell with vacuum, 4 steps): from 21 s (15 atoms, 81 k-points) to 2.6 min (25 atoms, 72 k-points) on 16 vCPUs (AMD EPYC), summing to 7.8 min.", "r²SCAN single point, 4 runs: from 10 s (5 atoms, 14×14×14 k-mesh) to 1.9 min (5 atoms, 4,508 k-points) on 4 vCPUs (Intel Xeon), summing to 3.7 min.", "r²SCAN single point, 4 runs: from 73 s (10 atoms, 1,596 k-points) to 2.4 min (50 atoms, 84 k-points, cell with vacuum) on 16 vCPUs (AMD EPYC), summing to 6.8 min.", "Together these used 5.5 vCPU-hours.", "These runs were for 4 cuts of its faces together."]}}